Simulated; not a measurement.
{"formula": "YPuAs2", "space_group": "R-3m", "property": "relaxed structure and formation energy", "method": {"name": "r²SCAN", "program": "dft", "known_error": "On compounds of Pa to Cm in our tests, with or without rVV10, it missed over 50 measured formation enthalpies by 0.07 to 0.08 eV per atom and 147 volumes by 2.2% on average."}, "notes": ["A learned potential took the relaxation's first steps, and DFT finished it. No distortion of lower symmetry was looked for, except any that an order of spins or orbitals brings, so the crystal may be unstable against one.", "The values with spin–orbit coupling rest on a further run, with no atom moved and the spins started along c. All the others leave it out. With Pa to Cm we haven't tested the coupling's effect on the formation energy against measurement, and it can differ much between functionals and between programs.", "The hull is built from a list of measured and predicted phases of these elements, in the same method. Most of those were relaxed by a learned potential and then loosely by DFT, which in a few left the potential's cell as it was.", "In our tests the cohesive energies of 22 transition metals missed by 0.4 eV per atom on average, and a compound carries its elements' errors in proportion.", "In our tests the cohesive energies of Th to Cm missed by up to 1 eV per atom.", "The density takes Pu's mass number as 244.", "The states at the Fermi level are averaged over about 0.1 eV.", "Our list of phases has no other structure of this formula, so none was compared.", "A partly filled 5f shell has several states in r²SCAN, and a calculation can end in one that is up to 0.1 eV per atom above the lowest, with another gap and another ranking of the magnetic orders. In our tests, r²SCAN's volumes for metals with moments on plutonium ran from 6% too small to 10% too large.", "The moments on plutonium are the spins alone, without the orbital moment, which opposes the spin and is usually as large or larger. The real moments on plutonium, and their order, may be quite different, and in many such metals they vanish. With five 5f electrons plutonium's real moment is about 1 μB at most, and with six it is zero, so a larger spin here doesn't mean a larger real moment.", "Plutonium has no stable isotope, so this crystal is radioactive.", "r²SCAN can give a metal moments that are too large, or that the real one lacks, and can choose the wrong order."], "caution": "Some of these results are doubtful; see the notes after them.", "values": {"formation_energy_eV_per_atom": -1.622, "energy_above_hull_meV_per_atom": 3, "cohesive_energy_eV_per_atom": 4.9, "band_gap_eV": 0.0, "states_at_fermi_level_per_eV_per_atom": 0.09, "unenhanced_sommerfeld_coefficient_mJ_per_K2_per_mol_of_atoms": 0.21, "density_g_per_cm3": 7.84, "volume_Å3_per_atom": 25.57, "magnetic_order": "antiferromagnetic", "kind_of_order_is_decided_in_this_method": true, "net_moment_μB_per_formula_unit": 0.0, "formation_energy_with_spin_orbit_eV_per_atom": -1.616, "band_gap_with_spin_orbit_eV": 0.0, "states_at_fermi_level_with_spin_orbit_per_eV_per_atom": 0.2, "dimensions_of_bonding": 3, "is_polar": false, "nearest_neighbours_Å": {"Y–As": 2.93, "Pu–As": 2.96}, "neighbours": {"Y": "6 As at 2.93 Å [YAs₆ octahedron]", "Pu": "6 As at 2.96 Å [PuAs₆ octahedron]", "As": "3 Y at 2.93 Å and 3 Pu at 2.96 Å"}, "lowest_mixture_of_other_formulas": [{"formula": "YPu5As6", "space_group": "C2/m", "share_of_atoms": 0.6, "formation_energy_eV_per_atom": -1.497, "structure_is_from": "Alexandria"}, {"formula": "YAs", "space_group": "Fm-3m", "share_of_atoms": 0.4, "formation_energy_eV_per_atom": -1.816, "structure_is_from": "the Materials Project"}], "energy_above_that_mixture_meV_per_atom": 3}, "structure": {"cell": {"a": 4.169, "c": 20.387}, "sites": [["Y", "3a", 0, 0, 0], ["Pu", "3b", 0, 0, 0.5], ["As", "6c", 0, 0, 0.2513]], "relaxed_in": "r²SCAN", "before_relaxation": {"source": "a calculated one from the Alexandria database", "space_group": "R-3m", "cell": {"a": 4.138, "c": 20.125}, "sites": [["Y", "3a", 0, 0, 0], ["Pu", "3b", 0, 0, 0.5], ["As", "6c", 0, 0, 0.249]]}}, "notes_on_the_results": {"notes": ["Through its 6 As, Y shares edges with 6 Y and 6 Pu, and corners with 6 Pu. Through its 6 As, Pu shares edges with 6 Y and 6 Pu, and corners with 6 Y.", "The formation energy is relative to hcp Y (ferromagnetic in r²SCAN, unlike the real metal; the moments lower that metal by about 40 meV per Y atom), distorted δ-Pu (not its usual form, antiferromagnetic in r²SCAN, unlike the real metal) and black As (not its usual form).", "The relaxed crystal is itself among the listed phases, one from Alexandria.", "It has no gap, as the valence and conduction bands overlap, by at least 0.47 eV. DFT can miss strong correlation in the 5f bands of plutonium, so the real states at the Fermi level may be quite different.", "With spin–orbit coupling it has no gap, as the valence and conduction bands overlap by at least 0.24 eV. Without it there is none, as they overlap by at least 0.47 eV. The two overlaps come from different k-points, so a change in them needn't all be the coupling's."]}, "run_times": {"relaxation_and_ground_state": ["The learned potential PET-OMat, first guess at the structure, which DFT may not use (4 atoms): 11 s on 4 vCPUs (AMD EPYC).", "r²SCAN single point, 7 runs (spin-polarised): from 10 s (4 atoms, 392 k-points, light settings) to 74 s (4 atoms, 1,600 k-points, light settings) on 4 vCPUs (AMD EPYC), summing to 2.5 min.", "r²SCAN single point, 11 runs (spin-polarised): from 18 s (8 atoms, 196 k-points, light settings) to 4.2 min (16 atoms, 512 k-points) on 16 vCPUs, summing to 19 min.", "r²SCAN relaxation, 6 runs (spin-polarised): from 42 s (4 atoms, 500 k-points, 6 steps) to 7.7 min (16 atoms, 5×5×5 k-mesh, 10 steps) on 16 vCPUs, summing to 17 min.", "r²SCAN single point with band energies, 3 runs (16 atoms, 512 k-points, spin-polarised): from 1.9 min (bands at 36 k-points) to 2.4 min (bands at 196 k-points) on 32 vCPUs (AMD EPYC), summing to 6.6 min.", "r²SCAN single point with density of states (16 atoms, 48 k-points, 384-point k-mesh for the density of states, spin-polarised): 3.0 min on 16 vCPUs (Intel Xeon).", "r²SCAN+SOC single point with density of states (16 atoms, 48 k-points, 384-point k-mesh for the density of states): 24 min on 16 vCPUs (Intel Xeon).", "r²SCAN+SOC single point with band energies (16 atoms, 48 k-points, bands at 16 k-points): 15 min on 16 vCPUs (Intel Xeon).", "Together these used 24 vCPU-hours."]}}